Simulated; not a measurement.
{"material": "monolayer BiOCl on Al(111)", "family": "contacts to monolayer semiconductors", "design": {"channel": "BiOCl", "contact": "Al", "face": null}, "system": "monolayer BiOCl on Al(111)", "channel": "BiOCl", "contact": "Al", "contact_structure": "fcc", "contact_face": "(111)", "method": "One unstrained sheet on a slab of the contact, relaxed in r²SCAN+rVV10 by our DFT code, with 0.1 eV of Gaussian smearing, from a structure that the learned potential PET-MAD had chosen and relaxed. The Fermi level and the electrostatic potential are from r²SCAN+rVV10 single points in our DFT code. The work of separation is from r²SCAN+rVV10 single points on the whole and its two parts, in our DFT code. The free sheet's HSE06 band edges, from our DFT code, with spin–orbit shifts from HSE06 runs with and without the coupling in our DFT code, are placed by the electrostatic potential at the sheet's innermost atoms. The values are the cells' weighted mean. The check against measurements used spin–orbit shifts from r²SCAN+rVV10 in VASP, and wasn't repeated with the shifts that are used here.", "check_against_measurements": {"summary": "Against published spectra of 18 monolayers on clean conductors (such as those of Bruix et al.), hole barriers were 0.20 eV off (root mean square, and 0.64 at worst), and the change from one channel to another 0.13 eV off, while three monolayer transistors' electron barriers (Xing et al. and Liu et al.) were 0.16 to 0.63 eV under the calculated ones. The change from one contact to another is much less sure: in those spectra it was 0.23 eV off, no better than predicting no change (0.20), and in devices, mostly of thicker flakes that were calculated as one sheet, it was 0.34 eV off against 0.42, a gain that rests on one laboratory's series, with only 5 of 14 large calculated changes measured at half their size or more. One more measured contact gave no result, as its relaxation didn't settle. A later comparison, with one spectrum each of MoSSe, WSSe, PtTe₂, phosphorene, arsenene and PbI₂ (such as that of Sakano et al.), was worse: their hole barriers were 0.38 eV off (0.73 for phosphorene), and a change of channel 0.41 eV, against 0.73 for predicting none. Beyond those, only the dichalcogenides of Mo and W, PtSe₂, InSe and GaSe were compared. The other properties, the metallic compounds and most of the other contacts weren't.", "properties": {"electron barrier": {"bar": "missed, with an error of 0.23 eV in a change of contact in spectra, against 0.20 for predicting no change, though it met the bar in devices and, over all the spectra, for a change of channel", "least_change_taken_as_resolved": "0.45 eV"}, "hole barrier": {"bar": "missed, with an error of 0.23 eV in a change of contact in spectra, against 0.20 for predicting no change, though it met the bar in devices and, over all the spectra, for a change of channel", "least_change_taken_as_resolved": "0.45 eV"}}, "failed": {"a barrier's change between two contacts, against spectra": "an error in a change of 0.23 eV, against a bar of 0.40 and 0.20 for predicting no change, though it beat that against devices"}}, "limits": "This is an ideal, clean and static contact to an undoped sheet, unlike a metal that is evaporated straight onto one. The free sheet's edges are moved rigidly, which leaves out the contact's screening of the gap and the mixing of their states. Barriers read from transistors can be far lower. Only pure Fe, Co and Ni have spin, and no charge density wave is looked for, though a contact's free top layer can relax into one. The sheet can shift one thin slab's work function by up to about 0.3 eV.", "caution": "Some of these results are doubtful; see the notes after them.", "definitions": "The electron barrier is the sheet's conduction edge less the Fermi level, and the hole barrier the Fermi level less its valence edge. The spacing is between the two facing planes of atoms. The work of separation parts the two without letting either relax.", "free_sheet": {"structure": "matlockite type", "lattice_A": [3.851, 3.851], "ionisation_energy_eV": 8.152, "electron_affinity_eV": 4.731}, "values": {"electron_barrier_eV": -0.372, "hole_barrier_eV": 3.793, "work_function_of_slab_underside_eV": 4.123, "vacuum_level_change_on_adding_sheet_eV": 0.27, "rigid_work_of_separation_J_per_m2": 0.266, "spacing_between_outer_planes_A": 3.381}, "cells": [{"contact_thickness": "4 planes", "contact_strains": [0.0219, -0.0167], "area_A2": 103.84, "weight": 0.5, "values": {"electron_barrier_eV": -0.38, "hole_barrier_eV": 3.802, "work_function_of_slab_underside_eV": 4.069, "vacuum_level_change_on_adding_sheet_eV": 0.316, "rigid_work_of_separation_J_per_m2": 0.273, "spacing_between_outer_planes_A": 3.338}, "largest_force_eV_per_A": 0.023, "structure_from_learned_potential": {"cell_A": [[3.851, 7.703, 0.0], [-11.554, 3.851, 0.0], [0.0, 0.0, 29.308]], "symbols": ["Bi", "Cl", "Bi", "O", "O", "Cl", "Bi", "Cl", "Bi", "O", "O", "Cl", "Bi", "Cl", "Bi", "O", "O", "Cl", "Bi", "Cl", "Bi", "O", "O", "Cl", "Bi", "Cl", "Bi", "O", "O", "Cl", "Bi", "Cl", "Bi", "O", "O", "Cl", "Bi", "Cl", "Bi", "O", "O", "Cl", "Al", "Al", "Al", "Al", "Al", "Al", "Al", "Al", "Al", "Al", "Al", "Al", "Al", "Al", "Al", "Al", "Al", "Al", "Al", "Al", "Al", "Al", "Al", "Al", "Al", "Al", "Al", "Al", "Al", "Al", "Al", "Al", "Al", "Al", "Al", "Al", "Al", "Al", "Al", "Al", "Al", "Al", "Al", "Al", "Al", "Al", "Al", "Al", "Al", "Al", "Al", "Al", "Al", "Al", "Al", "Al", "Al", "Al", "Al", "Al"], "positions_A": [[-11.448, 7.776, 20.926], [-9.52, 9.704, 22.308], [-9.535, 9.7, 18.403], [-11.442, 9.707, 19.645], [-9.522, 7.776, 19.642], [-11.461, 7.837, 16.931], [-11.445, 11.633, 20.922], [-9.522, 13.56, 22.305], [-9.525, 13.567, 18.406], [-11.444, 13.561, 19.632], [-9.514, 11.634, 19.632], [-11.391, 11.62, 16.933], [-7.597, 7.784, 20.928], [-5.662, 9.704, 22.305], [-5.664, 9.692, 18.41], [-7.596, 9.707, 19.64], [-5.671, 7.775, 19.646], [-7.591, 7.719, 16.938], [-7.596, 11.632, 20.92], [-5.666, 13.557, 22.308], [-5.655, 13.56, 18.403], [-7.595, 13.554, 19.636], [-5.677, 11.628, 19.634], [-7.611, 11.612, 16.813], [-3.748, 3.932, 20.922], [-1.814, 5.86, 22.307], [-1.819, 5.852, 18.392], [-3.743, 5.853, 19.643], [-1.816, 3.933, 19.642], [-3.7, 3.973, 16.925], [-3.74, 7.774, 20.925], [-1.817, 9.707, 22.305], [-1.822, 9.704, 18.402], [-3.744, 9.702, 19.636], [-1.813, 7.79, 19.639], [-3.766, 7.76, 16.963], [-3.746, 11.632, 20.922], [-1.819, 13.553, 22.306], [-1.818, 13.56, 18.392], [-3.748, 13.556, 19.642], [-1.819, 11.624, 19.635], [-3.784, 11.632, 16.947], [0.016, 0.005, 14.18], [1.315, 2.548, 13.89], [-1.542, 2.279, 13.887], [-4.384, 2.054, 13.894], [2.563, 5.172, 13.884], [-0.257, 4.85, 13.989], [-3.062, 4.612, 14.002], [-5.886, 4.402, 13.89], [-8.706, 4.119, 13.954], [1.02, 7.44, 13.994], [-1.793, 7.149, 13.895], [-4.617, 6.937, 13.958], [-7.431, 6.709, 13.982], [-3.296, 9.503, 13.906], [-6.124, 9.282, 13.883], [-7.617, 9.928, 11.618], [-10.185, 4.793, 11.618], [-1.455, 0.685, 11.618], [-0.428, 8.131, 11.618], [-8.901, 7.361, 11.618], [-0.171, 3.252, 11.618], [-2.996, 2.996, 11.618], [-5.82, 2.739, 11.618], [-4.793, 10.185, 11.618], [1.113, 5.82, 11.618], [-1.712, 5.563, 11.618], [-4.536, 5.306, 11.618], [-7.361, 5.05, 11.618], [-3.252, 7.874, 11.618], [-6.077, 7.617, 11.618], [-7.532, 8.302, 9.323], [-6.248, 10.87, 9.323], [2.482, 6.762, 9.323], [-0.342, 6.505, 9.323], [-8.816, 5.734, 9.323], [-0.086, 1.626, 9.323], [-2.91, 1.369, 9.323], [-1.883, 8.816, 9.323], [-4.707, 8.559, 9.323], [1.198, 4.194, 9.323], [-1.626, 3.937, 9.323], [-4.451, 3.68, 9.323], [-7.275, 3.424, 9.323], [-3.167, 6.248, 9.323], [-5.991, 5.991, 9.323], [-7.446, 6.676, 7.0], [-6.162, 9.244, 7.0], [2.568, 5.135, 7.0], [-0.257, 4.878, 7.0], [-8.73, 4.108, 7.0], [0.0, 0.0, 7.0], [1.027, 7.446, 7.0], [-1.797, 7.189, 7.0], [-4.622, 6.933, 7.0], [1.284, 2.568, 7.0], [-1.541, 2.311, 7.0], [-4.365, 2.054, 7.0], [-3.338, 9.5, 7.0], [-3.081, 4.622, 7.0], [-5.906, 4.365, 7.0]]}, "structure_after_dft": {"cell_A": [[3.851, 7.703, 0.0], [-11.554, 3.851, 0.0], [0.0, 0.0, 29.308]], "symbols": ["Bi", "Cl", "Bi", "O", "O", "Cl", "Bi", "Cl", "Bi", "O", "O", "Cl", "Bi", "Cl", "Bi", "O", "O", "Cl", "Bi", "Cl", "Bi", "O", "O", "Cl", "Bi", "Cl", "Bi", "O", "O", "Cl", "Bi", "Cl", "Bi", "O", "O", "Cl", "Bi", "Cl", "Bi", "O", "O", "Cl", "Al", "Al", "Al", "Al", "Al", "Al", "Al", "Al", "Al", "Al", "Al", "Al", "Al", "Al", "Al", "Al", "Al", "Al", "Al", "Al", "Al", "Al", "Al", "Al", "Al", "Al", "Al", "Al", "Al", "Al", "Al", "Al", "Al", "Al", "Al", "Al", "Al", "Al", "Al", "Al", "Al", "Al", "Al", "Al", "Al", "Al", "Al", "Al", "Al", "Al", "Al", "Al", "Al", "Al", "Al", "Al", "Al", "Al", "Al", "Al"], "positions_A": [[-11.453, 7.773, 21.066], [-9.527, 9.7, 22.449], [-9.529, 9.699, 18.541], [-11.452, 9.7, 19.798], [-9.528, 7.773, 19.797], [-11.459, 7.784, 17.14], [-11.453, 11.625, 21.066], [-9.528, 13.55, 22.449], [-9.528, 13.552, 18.539], [-11.453, 13.551, 19.795], [-9.527, 11.625, 19.795], [-11.448, 11.622, 17.14], [-7.603, 7.774, 21.067], [-5.677, 9.699, 22.449], [-5.677, 9.698, 18.54], [-7.602, 9.699, 19.796], [-5.677, 7.773, 19.798], [-7.6, 7.764, 17.146], [-7.602, 11.625, 21.066], [-5.677, 13.55, 22.449], [-5.674, 13.55, 18.54], [-7.603, 13.55, 19.795], [-5.678, 11.624, 19.795], [-7.603, 11.624, 17.126], [-3.75, 3.922, 21.067], [-1.824, 5.849, 22.449], [-1.826, 5.847, 18.542], [-3.751, 5.848, 19.8], [-1.825, 3.922, 19.798], [-3.746, 3.929, 17.142], [-3.751, 7.774, 21.068], [-1.825, 9.699, 22.45], [-1.825, 9.699, 18.543], [-3.751, 9.699, 19.796], [-1.824, 7.776, 19.798], [-3.753, 7.769, 17.145], [-3.751, 11.625, 21.066], [-1.826, 13.55, 22.449], [-1.824, 13.552, 18.542], [-3.752, 13.55, 19.798], [-1.825, 11.623, 19.798], [-3.758, 11.629, 17.141], [0.039, 0.009, 13.811], [1.329, 2.57, 13.802], [-1.504, 2.316, 13.806], [-4.329, 2.063, 13.798], [2.603, 5.147, 13.799], [-0.217, 4.883, 13.805], [-3.039, 4.631, 13.802], [-5.863, 4.376, 13.794], [-8.686, 4.114, 13.806], [1.064, 7.452, 13.806], [-1.759, 7.188, 13.8], [-4.584, 6.941, 13.807], [-7.404, 6.688, 13.8], [-3.292, 9.51, 13.796], [-6.118, 9.257, 13.803], [-7.617, 9.928, 11.487], [-10.185, 4.793, 11.487], [-1.455, 0.685, 11.487], [-0.428, 8.131, 11.487], [-8.901, 7.361, 11.487], [-0.171, 3.252, 11.487], [-2.996, 2.996, 11.487], [-5.82, 2.739, 11.487], [-4.793, 10.185, 11.487], [1.113, 5.82, 11.487], [-1.712, 5.563, 11.487], [-4.536, 5.306, 11.487], [-7.361, 5.05, 11.487], [-3.252, 7.874, 11.487], [-6.077, 7.617, 11.487], [-7.532, 8.302, 9.224], [-6.248, 10.87, 9.224], [2.482, 6.762, 9.224], [-0.342, 6.505, 9.224], [-8.816, 5.734, 9.224], [-0.086, 1.626, 9.224], [-2.91, 1.369, 9.224], [-1.883, 8.816, 9.224], [-4.707, 8.559, 9.224], [1.198, 4.194, 9.224], [-1.626, 3.937, 9.224], [-4.451, 3.68, 9.224], [-7.275, 3.424, 9.224], [-3.167, 6.248, 9.224], [-5.991, 5.991, 9.224], [-7.446, 6.676, 6.913], [-6.162, 9.244, 6.913], [2.568, 5.135, 6.913], [-0.257, 4.878, 6.913], [-8.73, 4.108, 6.913], [0.0, 0.0, 6.913], [1.027, 7.446, 6.913], [-1.797, 7.189, 6.913], [-4.622, 6.933, 6.913], [1.284, 2.568, 6.913], [-1.541, 2.311, 6.913], [-4.365, 2.054, 6.913], [-3.338, 9.5, 6.913], [-3.081, 4.622, 6.913], [-5.906, 4.365, 6.913]]}}, {"contact_thickness": "5 planes", "contact_strains": [0.0219, -0.0167], "area_A2": 103.84, "weight": 0.5, "values": {"electron_barrier_eV": -0.363, "hole_barrier_eV": 3.785, "work_function_of_slab_underside_eV": 4.176, "vacuum_level_change_on_adding_sheet_eV": 0.223, "rigid_work_of_separation_J_per_m2": 0.26, "spacing_between_outer_planes_A": 3.424}, "largest_force_eV_per_A": 0.018, "structure_from_learned_potential": {"cell_A": [[3.851, 7.703, 0.0], [-11.554, 3.851, 0.0], [0.0, 0.0, 31.62]], "symbols": ["Bi", "Cl", "Bi", "O", "O", "Cl", "Bi", "Cl", "Bi", "O", "O", "Cl", "Bi", "Cl", "Bi", "O", "O", "Cl", "Bi", "Cl", "Bi", "O", "O", "Cl", "Bi", "Cl", "Bi", "O", "O", "Cl", "Bi", "Cl", "Bi", "O", "O", "Cl", "Bi", "Cl", "Bi", "O", "O", "Cl", "Al", "Al", "Al", "Al", "Al", "Al", "Al", "Al", "Al", "Al", "Al", "Al", "Al", "Al", "Al", "Al", "Al", "Al", "Al", "Al", "Al", "Al", "Al", "Al", "Al", "Al", "Al", "Al", "Al", "Al", "Al", "Al", "Al", "Al", "Al", "Al", "Al", "Al", "Al", "Al", "Al", "Al", "Al", "Al", "Al", "Al", "Al", "Al", "Al", "Al", "Al", "Al", "Al", "Al", "Al", "Al", "Al", "Al", "Al", "Al", "Al", "Al", "Al", "Al", "Al", "Al", "Al", "Al", "Al", "Al", "Al", "Al", "Al", "Al", "Al"], "positions_A": [[-11.449, 7.776, 23.238], [-9.522, 9.703, 24.62], [-9.537, 9.699, 20.714], [-11.442, 9.706, 21.956], [-9.523, 7.775, 21.954], [-11.462, 7.837, 19.241], [-11.446, 11.632, 23.232], [-9.523, 13.559, 24.617], [-9.526, 13.567, 20.717], [-11.445, 13.561, 21.943], [-9.514, 11.633, 21.943], [-11.392, 11.619, 19.245], [-7.598, 7.783, 23.239], [-5.663, 9.703, 24.617], [-5.666, 9.69, 20.721], [-7.597, 9.706, 21.951], [-5.673, 7.774, 21.957], [-7.592, 7.718, 19.249], [-7.598, 11.631, 23.232], [-5.667, 13.556, 24.62], [-5.656, 13.559, 20.714], [-7.596, 13.553, 21.948], [-5.678, 11.627, 21.945], [-7.612, 11.611, 19.119], [-3.749, 3.932, 23.233], [-1.815, 5.86, 24.619], [-1.82, 5.852, 20.703], [-3.744, 5.852, 21.954], [-1.817, 3.932, 21.953], [-3.7, 3.973, 19.236], [-3.741, 7.772, 23.236], [-1.818, 9.706, 24.617], [-1.824, 9.703, 20.712], [-3.745, 9.701, 21.948], [-1.814, 7.789, 21.95], [-3.766, 7.76, 19.275], [-3.747, 11.63, 23.234], [-1.82, 13.552, 24.619], [-1.819, 13.558, 20.703], [-3.75, 13.555, 21.953], [-1.82, 11.623, 21.946], [-3.784, 11.631, 19.26], [0.014, 0.003, 16.493], [1.313, 2.546, 16.198], [-1.544, 2.275, 16.195], [-4.387, 2.051, 16.203], [2.56, 5.17, 16.192], [-0.26, 4.846, 16.297], [-3.064, 4.608, 16.31], [-5.888, 4.401, 16.199], [-8.71, 4.117, 16.259], [1.018, 7.437, 16.3], [-1.796, 7.145, 16.204], [-4.619, 6.935, 16.265], [-7.433, 6.707, 16.289], [-3.299, 9.502, 16.214], [-6.126, 9.281, 16.191], [-7.617, 9.928, 13.931], [-10.185, 4.793, 13.931], [-1.455, 0.685, 13.931], [-0.428, 8.131, 13.931], [-8.901, 7.361, 13.931], [-0.171, 3.252, 13.931], [-2.996, 2.996, 13.931], [-5.82, 2.739, 13.931], [-4.793, 10.185, 13.931], [1.113, 5.82, 13.931], [-1.712, 5.563, 13.931], [-4.536, 5.306, 13.931], [-7.361, 5.05, 13.931], [-3.252, 7.874, 13.931], [-6.077, 7.617, 13.931], [-7.532, 8.302, 11.631], [-6.248, 10.87, 11.631], [2.482, 6.762, 11.631], [-0.342, 6.505, 11.631], [-8.816, 5.734, 11.631], [-0.086, 1.626, 11.631], [-2.91, 1.369, 11.631], [-1.883, 8.816, 11.631], [-4.707, 8.559, 11.631], [1.198, 4.194, 11.631], [-1.626, 3.937, 11.631], [-4.451, 3.68, 11.631], [-7.275, 3.424, 11.631], [-3.167, 6.248, 11.631], [-5.991, 5.991, 11.631], [-7.446, 6.676, 9.325], [-6.162, 9.244, 9.325], [2.568, 5.135, 9.325], [-0.257, 4.878, 9.325], [-8.73, 4.108, 9.325], [0.0, 0.0, 9.325], [1.027, 7.446, 9.325], [-1.797, 7.189, 9.325], [-4.622, 6.933, 9.325], [1.284, 2.568, 9.325], [-1.541, 2.311, 9.325], [-4.365, 2.054, 9.325], [-3.338, 9.5, 9.325], [-3.081, 4.622, 9.325], [-5.906, 4.365, 9.325], [-7.361, 5.05, 7.0], [-6.077, 7.617, 7.0], [-8.901, 7.361, 7.0], [-0.171, 3.252, 7.0], [-4.793, 10.185, 7.0], [-7.617, 9.928, 7.0], [1.113, 5.82, 7.0], [-1.712, 5.563, 7.0], [-4.536, 5.306, 7.0], [-10.185, 4.793, 7.0], [-1.455, 0.685, 7.0], [-0.428, 8.131, 7.0], [-3.252, 7.874, 7.0], [-2.996, 2.996, 7.0], [-5.82, 2.739, 7.0]]}, "structure_after_dft": {"cell_A": [[3.851, 7.703, 0.0], [-11.554, 3.851, 0.0], [0.0, 0.0, 31.62]], "symbols": ["Bi", "Cl", "Bi", "O", "O", "Cl", "Bi", "Cl", "Bi", "O", "O", "Cl", "Bi", "Cl", "Bi", "O", "O", "Cl", "Bi", "Cl", "Bi", "O", "O", "Cl", "Bi", "Cl", "Bi", "O", "O", "Cl", "Bi", "Cl", "Bi", "O", "O", "Cl", "Bi", "Cl", "Bi", "O", "O", "Cl", "Al", "Al", "Al", "Al", "Al", "Al", "Al", "Al", "Al", "Al", "Al", "Al", "Al", "Al", "Al", "Al", "Al", "Al", "Al", "Al", "Al", "Al", "Al", "Al", "Al", "Al", "Al", "Al", "Al", "Al", "Al", "Al", "Al", "Al", "Al", "Al", "Al", "Al", "Al", "Al", "Al", "Al", "Al", "Al", "Al", "Al", "Al", "Al", "Al", "Al", "Al", "Al", "Al", "Al", "Al", "Al", "Al", "Al", "Al", "Al", "Al", "Al", "Al", "Al", "Al", "Al", "Al", "Al", "Al", "Al", "Al", "Al", "Al", "Al", "Al"], "positions_A": [[-11.457, 7.771, 23.475], [-9.531, 9.698, 24.858], [-9.532, 9.697, 20.947], [-11.456, 9.698, 22.207], [-9.532, 7.772, 22.206], [-11.459, 7.778, 19.553], [-11.456, 11.624, 23.474], [-9.531, 13.549, 24.857], [-9.53, 13.55, 20.946], [-11.456, 13.55, 22.204], [-9.53, 11.624, 22.204], [-11.452, 11.621, 19.549], [-7.606, 7.772, 23.475], [-5.679, 9.697, 24.858], [-5.68, 9.697, 20.946], [-7.605, 9.698, 22.205], [-5.68, 7.772, 22.207], [-7.605, 7.768, 19.558], [-7.605, 11.624, 23.474], [-5.68, 13.548, 24.858], [-5.678, 13.55, 20.946], [-7.606, 13.549, 22.204], [-5.681, 11.623, 22.204], [-7.606, 11.622, 19.542], [-3.754, 3.92, 23.474], [-1.828, 5.847, 24.857], [-1.828, 5.846, 20.948], [-3.754, 5.846, 22.207], [-1.828, 3.921, 22.206], [-3.748, 3.928, 19.548], [-3.754, 7.772, 23.476], [-1.828, 9.698, 24.857], [-1.829, 9.697, 20.948], [-3.754, 9.697, 22.204], [-1.828, 7.774, 22.206], [-3.755, 7.769, 19.555], [-3.754, 11.623, 23.474], [-1.829, 13.548, 24.857], [-1.828, 13.551, 20.947], [-3.755, 13.549, 22.207], [-1.828, 11.622, 22.205], [-3.759, 11.627, 19.552], [0.022, 0.002, 16.14], [1.31, 2.564, 16.127], [-1.522, 2.308, 16.129], [-4.347, 2.054, 16.121], [2.587, 5.141, 16.124], [-0.236, 4.88, 16.124], [-3.056, 4.624, 16.133], [-5.88, 4.369, 16.12], [-8.707, 4.108, 16.129], [1.048, 7.445, 16.132], [-1.778, 7.181, 16.125], [-4.604, 6.931, 16.129], [-7.423, 6.677, 16.122], [-3.31, 9.504, 16.121], [-6.135, 9.25, 16.127], [-7.617, 9.928, 13.786], [-10.185, 4.793, 13.786], [-1.455, 0.685, 13.786], [-0.428, 8.131, 13.786], [-8.901, 7.361, 13.786], [-0.171, 3.252, 13.786], [-2.996, 2.996, 13.786], [-5.82, 2.739, 13.786], [-4.793, 10.185, 13.786], [1.113, 5.82, 13.786], [-1.712, 5.563, 13.786], [-4.536, 5.306, 13.786], [-7.361, 5.05, 13.786], [-3.252, 7.874, 13.786], [-6.077, 7.617, 13.786], [-7.532, 8.302, 11.483], [-6.248, 10.87, 11.483], [2.482, 6.762, 11.483], [-0.342, 6.505, 11.483], [-8.816, 5.734, 11.483], [-0.086, 1.626, 11.483], [-2.91, 1.369, 11.483], [-1.883, 8.816, 11.483], [-4.707, 8.559, 11.483], [1.198, 4.194, 11.483], [-1.626, 3.937, 11.483], [-4.451, 3.68, 11.483], [-7.275, 3.424, 11.483], [-3.167, 6.248, 11.483], [-5.991, 5.991, 11.483], [-7.446, 6.676, 9.178], [-6.162, 9.244, 9.178], [2.568, 5.135, 9.178], [-0.257, 4.878, 9.178], [-8.73, 4.108, 9.178], [0.0, 0.0, 9.178], [1.027, 7.446, 9.178], [-1.797, 7.189, 9.178], [-4.622, 6.933, 9.178], [1.284, 2.568, 9.178], [-1.541, 2.311, 9.178], [-4.365, 2.054, 9.178], [-3.338, 9.5, 9.178], [-3.081, 4.622, 9.178], [-5.906, 4.365, 9.178], [-7.361, 5.05, 6.838], [-6.077, 7.617, 6.838], [-8.901, 7.361, 6.838], [-0.171, 3.252, 6.838], [-4.793, 10.185, 6.838], [-7.617, 9.928, 6.838], [1.113, 5.82, 6.838], [-1.712, 5.563, 6.838], [-4.536, 5.306, 6.838], [-10.185, 4.793, 6.838], [-1.455, 0.685, 6.838], [-0.428, 8.131, 6.838], [-3.252, 7.874, 6.838], [-2.996, 2.996, 6.838], [-5.82, 2.739, 6.838]]}}], "notes_on_the_results": {"notes": ["in the slab's own method the sheet's conduction edge lies at −0.16 eV from the Fermi level, so with 0.1 eV of smearing electrons enter that band and hold the Fermi level there; the electron barrier uses HSE06's edge with its spin–orbit shift, which lies at −0.21 eV from that one", "a negative electron barrier means that there is none, and its size is overstated, by up to 0.21 eV, since in the slab's own method, which has no spin–orbit coupling, that band begins to fill so much later"]}, "run_times": ["starting structure from the learned potential PET-MAD, 2 runs (102 to 117 atoms): 32 to 48 s each on 16 vCPUs (AMD EPYC).", "r²SCAN+rVV10 relaxation in our DFT code, 2 runs (102 to 117 atoms): 385 to 461 s each on 60 vCPUs (AMD EPYC).", "r²SCAN+rVV10 single point in our DFT code, 2 runs (102 to 117 atoms): 85 to 193 s each on 60 vCPUs (AMD EPYC, Intel Xeon).", "r²SCAN+rVV10 single points on the whole and its two parts in our DFT code, 2 runs (102 to 117 atoms): 87 to 121 s each on 60 vCPUs (AMD EPYC, Intel Xeon).", "HSE06 run on the free sheet of BiOCl for its spin–orbit shifts, without the coupling, started from r²SCAN, in our DFT code (6 atoms): 737 s on 16 vCPUs (Intel Xeon).", "HSE06 run on the free sheet of BiOCl for its spin–orbit shifts, with the coupling, started from r²SCAN, in our DFT code (6 atoms): 1,462 s on 16 vCPUs (Intel Xeon)."]}